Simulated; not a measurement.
{"formula": "Pb4Ga4GeS12", "space_group": "P-42_1c", "property": "orbital make-up of the electronic states", "method": {"name": "r²SCAN, with Löwdin's projections of the states", "program": "our DFT code", "known_error": "In our tests on 61 crystals, our DFT code and VASP agreed within 0.05 eV on a centre and 1 point on a share nine times in ten, but another choice of orbitals often changes a share by 10 to 60% of itself, and typically moves a centre by 0.1 eV, or by 0.3 for an early metal's d and 0.7 for a metal's p."}, "notes": ["Our DFT code projects the states on free atoms' orbitals, made orthogonal by Löwdin's method, and our own script averages over energy, so counts and shares are approximate.", "A shell's centre is the mean energy of the middle 80% of its filled states, over all its element's atoms, and its marks are the means around their 10% and 90% points. Its count includes its share of the bonds, so a formally empty shell has one too.", "Energies are from the valence-band top, and states are counted down to −17 eV. A shell may have gaps between its marks, so its centre is a mean and needn't be a level. Weight in a distant band can pull a mark far out, and the centre too.", "The shares of the highest filled and the lowest empty state are means over any states that are degenerate with them. Those within 0.3 eV can differ, since a flatter band nearby can outweigh that state.", "The rest of the states lies in shells that aren't named, such as most elements' outer s, or in no orbital, as between the atoms.", "These states are calculated without spin–orbit coupling, which would split Pb 6p.", "The remaining notes are on the crystal's structure and ground state.", "The gap in r²SCAN is typically 20 to 30% too narrow, by our tests.", "With spin–orbit coupling a gap in r²SCAN is usually too narrow, so it needn't be nearer the real one than the gap without."], "caution": "The crystal's structure or ground state is in some doubt; see the notes after the results.", "structure": {"cell": {"a": 12.782, "c": 6.21}, "sites": [["Pb", "8e", 0.0079, 0.3166, 0.4057], ["Ga", "8e", 0.148, 0.764, 0.957], ["Ge", "2a", 0, 0, 0], ["S", "8e", 0.019, 0.6406, 0.9652], ["S", "8e", 0.0923, 0.0966, 0.2294], ["S", "8e", 0.1898, 0.7943, 0.3092]], "relaxed_in": "r²SCAN", "starting_structure": "a measured one from the Crystallography Open Database"}, "values": {"filled_shells": {"Pb 6s": {"electrons_per_atom": 1.9, "centre_eV": -6.45, "lower_mark_eV": -8.2, "upper_mark_eV": -1.2}, "Pb 6p": {"electrons_per_atom": 1.4, "centre_eV": null, "lower_mark_eV": null, "upper_mark_eV": -0.7}, "Ga 4s": {"electrons_per_atom": 1.0, "centre_eV": -7.37, "lower_mark_eV": -13.2, "upper_mark_eV": -4.1}, "Ga 4p": {"electrons_per_atom": 1.7, "centre_eV": null, "lower_mark_eV": null, "upper_mark_eV": -1.6}, "Ge 4s": {"electrons_per_atom": 1.2, "centre_eV": -9.7, "lower_mark_eV": -14.0, "upper_mark_eV": -5.9}, "Ge 4p": {"electrons_per_atom": 2.2, "centre_eV": null, "lower_mark_eV": null, "upper_mark_eV": -2.1}, "S 3p": {"electrons_per_atom": 4.6, "centre_eV": -1.93, "lower_mark_eV": -5.2, "upper_mark_eV": -0.4}}, "shares_within_0.3_eV_of_the_valence_band_top_percent": {"S 3p": 84, "Pb 6s": 9, "Pb 6p": 5, "Ga 4p": 1, "the rest": 2}, "shares_within_0.3_eV_of_the_conduction_band_bottom_percent": {"Pb 6p": 48, "S 3p": 19, "Ge 4s": 7, "Ga 4p": 7, "Ga 4s": 5, "Ge 4p": 1, "the rest": 13}, "shares_of_the_highest_filled_state_percent": {"S 3p": 85, "Pb 6s": 9, "Pb 6p": 4, "Ga 4p": 1, "the rest": 2}, "shares_of_the_lowest_empty_state_percent": {"Pb 6p": 54, "S 3p": 16, "Ge 4s": 8, "Ga 4p": 7, "Ga 4s": 2, "the rest": 14}}, "ground_state": {"method": "r²SCAN", "program": "our DFT code", "energy_above_hull_meV_per_atom": 6, "magnetic_order": "none"}, "notes_on_the_results": {"notes": ["Part of Pb 6p lies far down, among the s bands, which pull its lower mark down to −11.5 eV, and can pull its centre too, which comes out at −3.07 eV, so neither is given as a value.", "Part of Ga 4p lies far down, among the s bands, which pull its lower mark down to −12.5 eV, and can pull its centre too, which comes out at −6.06 eV, so neither is given as a value.", "Part of Ge 4p lies far down, among the s bands, which pull its lower mark down to −12.4 eV, and can pull its centre too, which comes out at −5.92 eV, so neither is given as a value.", "The remaining notes are on the crystal's structure and ground state.", "The ground state's band edges weren't searched for again with spin–orbit coupling, so its gap with that may be too wide."]}, "run_times": {"this_property": ["Our DFT code, r²SCAN single point with density of states (42 atoms, 36 k-points, 225-point k-mesh for the density of states): 3.6 min on 16 vCPUs (AMD EPYC)."]}}